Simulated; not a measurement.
{"formula": "Y3Pt4Sn4", "space_group": "Immm", "property": "Mössbauer parameters", "of": {"nucleus": "119Sn"}, "method": {"name": "r²SCAN", "program": "dft", "known_error": "In our tests its isomer shifts missed 27 measured ones by 0.12 mm/s on average, and its splittings were typically a quarter off, and too large for tin(II)."}, "notes": ["The parameters are for atoms at rest. Velocities are for the γ ray of 23.87 keV. The splitting has the sign of eQVzz, for the excited level's tabulated quadrupole moment Q of −132 mb (Stone, IAEA, INDC(NDS)-0833, 2021). A site's number counts its element's sites in the structure's order.", "The isomer shift is against CaSnO₃ or SnO₂, from the density at the nucleus by a straight line that is fitted to the measured shifts of 27 sites. How well it ranks similar crystals hasn't been tested.", "Spin–orbit coupling is left out, which can move the gradients at and beside Pt and Sn. In our tests it moved some heavy elements' by next to nothing, and Bi's in Bi₂Se₃ by over half."], "caution": "The crystal's structure or ground state is in some doubt; see the notes after the results.", "structure": {"cell": {"a": 3.775, "b": 4.708, "c": 27.228}, "sites": [["Y", "2a", 0, 0, 0], ["Y", "4j", 0.5, 0, 0.353], ["Pt", "4i", 0, 0, 0.2647], ["Pt", "4j", 0.5, 0, 0.0942], ["Sn", "4i", 0, 0, 0.4482], ["Sn", "4j", 0.5, 0, 0.191]], "relaxed_in": "r²SCAN", "starting_structure": "a guess, made by putting other elements into a known structure and scaling its cell"}, "values": {"sites": {"Sn1": {"isomer_shift_mm_per_s": 1.7, "quadrupole_splitting_mm_per_s": 1.4, "Vzz_1e21_V_per_m2": -16.3, "asymmetry": 0.44, "Vzz_axis": "along b"}, "Sn2": {"isomer_shift_mm_per_s": 1.55, "quadrupole_splitting_mm_per_s": -1.31, "Vzz_1e21_V_per_m2": 15.7, "asymmetry": 0.24, "Vzz_axis": "along a"}}, "mean_isomer_shift_mm_per_s": 1.63}, "ground_state": {"method": "r²SCAN", "program": "dft", "energy_above_hull_meV_per_atom": 175, "magnetic_order": "none"}, "notes_on_the_results": {"notes": ["By Löwdin's projections, Sn1's valence shell holds 1.34 s and 3.05 p electrons, of which the p orbital along the axis of Vzz holds 1.13 electrons, and the two across it 0.96 each on average; Sn2's valence shell holds 1.37 s and 2.97 p electrons, of which the p orbital along the axis of Vzz holds 0.91 electrons, and the two across it 1.03 each on average. These counts move charge from anions to cations, so they compare only between sites with like neighbours, and to about 0.03 electron. In our tests an imbalance of under 0.2 electron followed the gradient poorly. In a few test crystals an s electron was worth about +3.6 mm/s of shift, and a p electron −0.4.", "The remaining notes are on the crystal's structure and ground state.", "The crystal's relaxation moved far from the starting structure."]}, "run_times": {"this_property": ["r²SCAN single point with electric field gradients (11 atoms, 784 k-points): 16 s on 16 vCPUs (Intel Xeon).", "r²SCAN single point with electric field gradients (11 atoms, 392 k-points): 44 s on 4 vCPUs (Intel Xeon).", "r²SCAN single point (11 atoms, 392 k-points): 75 s on 4 vCPUs (Intel Xeon).", "Together these used 12 vCPU-minutes."]}}